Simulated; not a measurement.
{"formula": "Ni8GeSi7", "space_group": "P-1", "property": "a calculation that gave no result", "of": {"calculation": "a search for hops in a learned potential", "settings": {"ion": "Ni", "by": "vacancy"}}, "method": {"name": "a search for hops in a learned potential, for the crystal as relaxed in r²SCAN", "program": "UPET 0.3.1, and the DFT code"}, "structure": {"cell": {"a": 7.595, "b": 7.601, "c": 8.454, "alpha": 114.23, "beta": 114.23, "gamma": 94.96}, "sites": [["Ni", "2i", 0.0291, 0.3311, 0.3689], ["Ni", "2i", 0.0925, 0.2785, 0.8823], ["Ni", "2i", 0.164, 0.9787, 0.6308], ["Ni", "2i", 0.2211, 0.9097, 0.1235], ["Ni", "2i", 0.2841, 0.593, 0.8788], ["Ni", "2i", 0.343, 0.5288, 0.375], ["Ni", "2i", 0.4124, 0.2215, 0.1267], ["Ni", "2i", 0.4712, 0.161, 0.625], ["Ge", "2i", 0.0529, 0.6401, 0.3746], ["Si", "2i", 0.1126, 0.1919, 0.1249], ["Si", "2i", 0.1389, 0.0536, 0.3737], ["Si", "2i", 0.1954, 0.611, 0.1238], ["Si", "2i", 0.3077, 0.8912, 0.8758], ["Si", "2i", 0.3594, 0.4432, 0.6238], ["Si", "2i", 0.3886, 0.3074, 0.8754], ["Si", "2i", 0.447, 0.8625, 0.6262]], "relaxed_in": "r²SCAN", "starting_structure": "an ordered model of a disordered alloy, made by putting other elements into a structure from the Materials Project or the Crystallography Open Database and relaxing it with the learned potential PET-OMat"}, "ground_state": {"method": "r²SCAN", "program": "dft", "energy_above_hull_meV_per_atom": 12, "magnetic_order": "none"}, "notes_on_the_results": {"notes": ["No barrier is given for Ni by vacancies, since the lowest path that was found between Ni's own sites needs a hop of 2.72 Å, while Si's lie 2.25 Å from them, so that a cycle of jumps through those, which isn't tried, may be lower. So DFT had no sound path to calculate. The search ran in the learned potential PET-MAD, in a supercell of 64 atoms that repeats every 8.7 Å, with the crystal's lattice held. The vacancy and its saddles were then relaxed again in a cell of 256 atoms (15.2 Å), whose energies are given. The vacancy is lowest at Ni1. It is 0.25 eV higher at Ni2, 0.25 eV higher at Ni6, 0.29 eV higher at Ni5 and 0.29 eV higher at Ni3. Energies are counted from the vacancy's lowest form. The vacancy's lowest hops are one from Ni2 to Ni3, of 2.68 Å, with its saddle at 2.02 eV; one from Ni6 to Ni6, of 2.67 Å, at 2.12 eV; one from Ni1 to Ni5, of 2.74 Å, at 2.20 eV; one from Ni2 to Ni7, of 2.68 Å, at 2.20 eV; one from Ni6 to Ni7, of 2.69 Å, at 2.22 eV. Of 34 candidate hops, 33 were followed to a saddle. As the potential relaxes them, without DFT, the hops that it followed to a saddle cross the crystal along [112] at 2.25 eV, which fails a check and may be far off. That figure doesn't count as a value. Every barrier, place, length and energy here, but the perfect crystal's, comes from structures that the learned potential relaxed and DFT didn't. Within one search, any second potential only recalculates the energies, with no atom moved, and its figures aren't given here."]}, "run_times": {"this_calculation": ["The learned potential PET-MAD, relaxations and nudged elastic bands for a vacancy's hops, then single points of the smaller cell in PET-OMat (63 atoms, at least 33 paths, minima and saddles relaxed again with 255 atoms): 92 min on 16 vCPUs (AMD EPYC)."]}}